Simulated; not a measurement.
{"material": "amorphous Co₆₆Fe₂₀B₁₄", "nominal_atomic_percent": {"B": 14.0, "Co": 66.0, "Fe": 20.0}, "how_its_cells_were_made": "The learned potential PET-OMat-S 1.0 cooled 4 melts of about 100 atoms (starting temperature 2600 to 2700 K) at 72 to 75 K/ps, with its pressure corrected to DFT's, to 45% of their starting temperature, and then to 300 K in a few ps. VASP, in r²SCAN at one k-point, with collinear spin from a ferromagnetic start, then relaxed each glass's atoms and volume at 0 K. So fast a quench leaves more disorder than a real glass has, and the composition may really crystallise or unmix.", "cell": "Number 2 of 4. One cell's values scatter about the glass's.", "atoms_in_the_cell": {"B": 14, "Co": 66, "Fe": 20}, "structure": {"method": "A learned potential's quench, relaxed in r²SCAN by VASP.", "cubic_cell_side_angstrom": 10.13, "positions_angstrom": {"B": [[2.21, 2.92, 6.64], [4.6, 4.67, 1.63], [3.44, 9.33, 7.73], [4.09, 9.54, 6.12], [5.08, 4.27, 5.63], [8.1, 9.26, 5.16], [4.91, 1.03, 5.65], [9.68, 6.5, 3.85], [2.3, 2.01, 3.66], [9.62, 3.2, 1.53], [7.42, 3.44, 9.12], [7.67, 5.19, 9.03], [9.48, 1.54, 6.12], [7.8, 0.09, 1.42]], "Co": [[1.54, 2.82, 1.84], [8.31, 7.07, 2.54], [9.03, 8.27, 8.55], [2.46, 6.83, 0.9], [3.87, 3.12, 2.98], [1.33, 1.52, 5.38], [1.17, 0.38, 3.21], [4.97, 8.12, 7.29], [8.29, 2.91, 5.24], [4.37, 6.19, 8.4], [8.26, 4.34, 0.69], [9.56, 9.69, 6.57], [9.5, 5.15, 5.3], [1.39, 9.31, 8.07], [4.14, 2.51, 0.67], [3.81, 7.92, 4.78], [0.65, 7.49, 9.72], [8.64, 6.6, 0.2], [5.4, 1.07, 3.5], [0.73, 4.99, 0.48], [0.51, 7.13, 2.04], [5.76, 2.63, 6.79], [7.08, 4.98, 5.37], [0.01, 4.88, 2.75], [0.15, 3.33, 6.57], [6.11, 3.14, 1.87], [3.01, 0.95, 6.95], [6.1, 2.94, 4.43], [1.52, 9.4, 0.7], [1.7, 3.87, 4.44], [6.64, 6.98, 9.09], [6.64, 8.28, 1.2], [9.76, 2.86, 9.43], [7.45, 9.36, 3.24], [2.72, 7.29, 6.76], [3.72, 2.69, 5.32], [3.68, 0.42, 9.48], [7.31, 8.72, 7.09], [5.94, 1.99, 9.29], [5.73, 4.49, 9.97], [3.06, 8.07, 9.16], [3.46, 5.36, 4.86], [1.79, 1.71, 9.9], [9.25, 0.62, 4.37], [4.1, 6.72, 2.76], [3.37, 0.31, 4.43], [9.23, 8.83, 1.14], [3.63, 4.5, 7.11], [8.19, 3.98, 7.32], [9.77, 0.3, 9.41], [0.74, 1.42, 7.73], [6.22, 7.18, 3.71], [5.89, 9.14, 5.22], [5.34, 8.91, 9.39], [5.77, 0.53, 1.19], [3.95, 8.8, 1.09], [3.85, 2.59, 8.39], [8.02, 6.38, 7.24], [2.01, 6.01, 8.63], [5.52, 0.37, 7.55], [1.62, 3.67, 8.46], [4.98, 9.03, 3.0], [9.9, 8.54, 4.01], [5.4, 4.93, 3.58], [1.5, 5.21, 6.43], [7.92, 4.24, 3.22]], "Fe": [[7.71, 1.73, 2.93], [1.53, 6.62, 4.42], [5.41, 6.44, 5.89], [9.83, 1.05, 1.55], [9.85, 5.31, 8.43], [4.74, 6.64, 0.47], [8.08, 1.63, 7.9], [7.89, 1.94, 0.43], [0.23, 7.26, 6.75], [7.44, 9.8, 9.44], [2.32, 8.51, 2.9], [7.17, 0.92, 5.61], [1.63, 9.14, 5.51], [8.09, 7.25, 5.08], [3.14, 4.46, 10.09], [3.19, 0.76, 1.94], [10.01, 2.69, 3.66], [6.03, 4.74, 7.68], [6.6, 5.74, 1.71], [2.49, 5.05, 2.43]]}}, "density": {"method": "The volume that VASP's r²SCAN gave after the learned potential's quench.", "known_error": "Against 31 measured amorphous metals it was 3% high on average, and its root-mean-square error in a change was 9%.", "g_per_cm3": 8.24}}